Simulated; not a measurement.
{"defect": "a vacancy of O", "place": "3.7 Å into the amorphous Al₂SiO₅ from interface 2, the N face, (000-1), of GaN under Al₂SiO₅", "stack": "Al₂SiO₅ on GaN(0001)", "series": ["the O vacancy in a stack of Al₂SiO₅ on GaN(0001), by its depth at interface 2, the N face, (000-1), of GaN under Al₂SiO₅"], "model": "The clean cell has 275 atoms and is 11.5 × 11.5 Å in the plane. It repeats 13 Å of GaN and 11 Å of amorphous Al₂SiO₅, with no vacuum. The cell is a periodic stack of 13 Å of GaN(0001), at its own r²SCAN lattice in the plane, and 11 Å of amorphous Al₂SiO₅, of about 2.8 g/cm³. The channel's two faces have 14 Ga–O, 7 N–Al, 5 N–Si, 3 N–H and 1 Ga–H bonds. The film has just enough oxygen to close every shell. The learned potentials NEP89 and PET-MAD melted the film and cooled it over about 110 ps, with restraints that kept the faces' chosen bonds, the layers and a small dipole, and kept it from crystallising. It was chosen from several such quenches for a clean gap and a weak field in the channel, in r²SCAN. r²SCAN made and undid 12 defects in it, to let it settle, and relaxed its atoms and its period. A real interface has many local structures, and this is only one model.", "method": "Plane-wave PAW DFT in our DFT code, with waves that fade out about a cutoff of 510 eV and end at 561, the one k-point (¼, ¼, ¼) and 0.01 eV of Gaussian smearing. The meta-GGA r²SCAN and the screened hybrid HSE06 each relaxed all the atoms, at a fixed lattice. The learned potential PET-MAD, which knows no charge, relaxed 76 starts near this site and proposed 17 forms. Rough neutral single points, and then the relaxed states' orbitals, suggested which charges could be stable with the Fermi level between about -0.9 and 4.8 eV on HSE06's scale below. No charge past ±4 was tried, nor past ±2 in a cell that differs from the clean one only by an O atom or an added H. r²SCAN relaxed the likeliest forms, and some that were built by rule, with the charge +2, +1, 0 or −1. In each charge that it held, it also relaxed any new form among the lowest two that another learned potential found from those forms and 32 or more distortions. That search had two rounds, whose starts and forms are counted together, repeats included. The second had more and other distortions, and handed up to twice as many forms to r²SCAN. HSE06 relaxed the lowest of them and further starts, with the charge +2, +1 or 0. Each charge's lowest state was then solved again, in every functional, with a free spin and a search for lower electronic states. A charge counts only if it stays at the defect. Its periodic images are removed by this study's own solution of Komsa and Pasquarello's model, with a Gaussian charge and a fitted dipole between layers of calculated permittivity, lined up at the far atoms. As a check, HSE06 relaxed each state again in a cell of twice the area, without that search. A layer's band edges are calculated apart, in the same functional on a k-mesh, and lined up by the potential at its inner atoms. They are the bulk material's, and lack a thin layer's confinement, though a monolayer's are those of the lone sheet. A crystal's have r²SCAN's shift from spin–orbit coupling, which nothing else has, and a glass's lie in the tails of its bands. No energy has vibrations or temperature.", "known_errors": "Against 10 measured levels of dangling bonds at Si and SiC under SiO₂, HSE06 was 0.58 eV off on average (28% of the gap). That failed our check, as it did no better between like cases than predicting no change. On Si its +1/0 levels were on average 0.31 eV too low (28%), and its 0/−1 levels 0.13 eV too high (12%). On SiC those of a C adatom over a second-layer C, which may not be the measured centre, were 2.01 eV too high (62%). On the hollow site, which was tried afterwards, its +1/0 level was 0.43 eV too low (13%), and its 0/−1 level 0.92 eV too high (28%). Against 46 measured levels of main-group defects in bulk crystals, placed in the middle of such stacks' channels, HSE06 gave a value for 43, and was 0.13 eV off on average (7% of the gap). That missed our marks, but beat predicting no change between like cases. Against 24 measured levels of transition metals placed likewise, HSE06 was 0.18 eV off on average (13% of the gap). That passed our check. Against 9 measured levels in insulators, which are less surely assigned, HSE06 gave a value for 7, and was 0.54 eV off on average (8% of the insulator's calculated gap), mostly too low. That missed our marks, but beat predicting no change between like cases. Against 36 measured valence offsets at insulators, HSE06 was 0.73 eV off on average (36% of their size), mostly too low. That missed our marks, but beat predicting no change between like cases. HSE06's isotropic hyperfine couplings were a median of 22% from 9 measured ones. That missed our marks, but beat predicting no change between like cases. A 4×4 k-mesh moved r²SCAN's formation energies of seven defects by up to 0.03 eV (about 1%) in a stack on Si that is 12 Å wide, and a Si vacancy's by 0.18 eV (about 5%) in one of 11 Å. The search for forms had one round unless the method says two, and it can miss a lower one, above all in a glass. After one round, a harder search put some charge over 0.1 eV lower in r²SCAN in 18 of 70 random defects, by 0.55 eV on average (19% of those formation energies) and up to 1.3. After two, a third round did so in 8 of 50 others, by 0.47 eV on average (23% of those formation energies) and up to 1.0. A state with fewer than two unpaired electrons had our DFT code's light search for lower electronic states, and its standard one lowered none of 180 such states. In 139 defects, VASP's r²SCAN levels on the same structures differed by 0.02 eV on average (0.8% of the first layer's HSE06 gap).", "notes": ["In HSE06 these atoms have left their sites in the clean stack, by up to 2.0 Å: in charge +2 and 0, Al253. The energies and levels of such a charge include that rearrangement.", "A cell of twice the area moves HSE06's energy of charge +2 by -0.24 eV, so the values aren't converged to better than that.", "In HSE06's charge 0 the atoms that have moved or rebonded reach nearly or right across the cell, so that form may need its own periodic images. A cell of twice the area gave no check of it.", "No vacancy was annealed. An ionic glass can close up around an ionised one, so charge +2 may reach lower forms, which would raise its levels. In two bulk cells of amorphous IGZO, anneals gained 0.5 to 0.9 eV, though much of that may have been the glass's own ageing.", "The defect may have further levels in its own layer's wider gap, since a charge whose orbital lies in the bands of GaN can't be kept on it here.", "At a level outside the gap of GaN, one of the two charges would in time give its carrier to those bands. It stays at the defect here, since this thin cell's gap is wider or its own atoms hold it."], "conventions": "Edges, levels and orbitals count from each functional's own valence edge of GaN, where that layer comes nearest to the defect. A formation energy has the Fermi level there, and exchanges atoms with O₂ molecules. Atoms keep their numbers in the clean stack. The near atoms' places count from the defect's centre, with z across the layers. Each is at its periodic image nearest that, so a bond may cross the cell's edge. An IAO charge is an atom's charge in our DFT code's intrinsic atomic orbitals. A distortion includes any shift of whole layers against each other, which so small a cell can exaggerate.", "the_site_in_the_clean_stack_in_HSE06": {"atoms": [{"atom": "O200", "bonds_angstrom": ["Si 1.625", "Al 1.807"], "bond_angles_degrees": [122.5], "iao_charge": -0.91}], "distances_between_its_neighbours_angstrom": [3.01]}, "band_edges_eV": {"HSE06": {"GaN": {"valence": 0.0, "conduction": 3.21}, "amorphous Al₂SiO₅": {"valence": -0.89, "conduction": 4.82}}, "HISS": {"GaN": {"valence": 0.0, "conduction": 4.06}, "amorphous Al₂SiO₅": {"valence": -1.14, "conduction": 5.62}}, "TASK": {"GaN": {"valence": 0.0, "conduction": 3.11}, "amorphous Al₂SiO₅": {"valence": -0.71, "conduction": 5.81}}, "r²SCAN": {"GaN": {"valence": 0.0, "conduction": 2.36}, "amorphous Al₂SiO₅": {"valence": -0.65, "conduction": 3.97}}, "G₀W₀ from HSE06, in the bulk crystal, on HSE06's scale, with no like correction to the defect's levels": {"known_error": "G₀W₀'s edges aren't shown to be better than the hybrids'. It has no vertex terms or vibrations, its gap of Si is 1.41 eV, or 26% over the 1.12 measured at room temperature, and a start from r²SCAN made seven crystals' gaps 6 to 15% narrower.", "GaN": {"valence": -0.8, "conduction": 3.11}}}, "lowest held charges as the Fermi level rises through the gap of GaN": {"HSE06": ["+2", "0"], "HISS": ["+2", "0"], "TASK": ["+2", "0"], "r²SCAN": ["+2"]}, "charge_transition_levels": [{"charges": "+2/+1", "eV": {"HSE06": 3.64, "HISS": 3.95, "TASK": 3.43, "r²SCAN": 2.99}, "against GaN": {"over the conduction edge": ["HSE06", "TASK", "r²SCAN"], "in the gap": ["HISS"]}, "in_HSE06": {"both_charges_can_be_the_lowest": false, "mass_weighted_distortion_angstrom_root_u": 11.6, "note": "The two charges differ in their bonds, so the distortion and any relaxation energy include that rebonding, which may have a barrier.", "from the edges of GaN, eV": {"over_valence": 3.64, "under_conduction": -0.43}, "from the edges of amorphous Al₂SiO₅, eV": {"over_valence": 4.54, "under_conduction": 1.18}, "at the fixed atoms of charge +1": {"vertical_level_eV": 0.12, "relaxation_energy_eV": 3.52}, "eV in a cell of twice the area": 3.76}}, {"charges": "+2/0", "eV": {"HSE06": 3.19, "HISS": 3.63, "TASK": 2.91, "r²SCAN": 2.63}, "against GaN": {"in the gap": ["HSE06", "HISS", "TASK"], "over the conduction edge": ["r²SCAN"]}, "in_HSE06": {"both_charges_can_be_the_lowest": true, "mass_weighted_distortion_angstrom_root_u": 18.2, "note": "The two charges differ in their bonds, so the distortion and any relaxation energy include that rebonding, which may have a barrier.", "from the edges of GaN, eV": {"over_valence": 3.19, "under_conduction": 0.02}, "from the edges of amorphous Al₂SiO₅, eV": {"over_valence": 4.08, "under_conduction": 1.63}}}, {"charges": "+1/0", "eV": {"HSE06": 2.73, "HISS": 3.31, "TASK": 2.38, "r²SCAN": 2.26}, "against GaN": {"in the gap": ["HSE06", "HISS", "TASK", "r²SCAN"]}, "in_HSE06": {"both_charges_can_be_the_lowest": false, "mass_weighted_distortion_angstrom_root_u": 17.6, "note": "The two charges differ in their bonds, so the distortion and any relaxation energy include that rebonding, which may have a barrier.", "from the edges of GaN, eV": {"over_valence": 2.73, "under_conduction": 0.48}, "from the edges of amorphous Al₂SiO₅, eV": {"over_valence": 3.63, "under_conduction": 2.09}}}], "U = E(q+1) + E(q−1) − 2E(q), in eV, by q": {"+1": {"HSE06": -0.91, "HISS": -0.65, "TASK": -1.05, "r²SCAN": -0.73}}, "charge_states": [{"charge": "+2", "formation_energy_eV": {"HISS": -1.91}, "in_HSE06": {"net_spin_moment_mu_B": 0, "atoms": [{"atom": "Si179", "bonds_angstrom": {"O196": 1.573, "O254": 1.669, "O171": 1.674, "O270": 1.736}, "bond_angles_degrees": [92.2, 103.4, 108.4, 111.0, 116.0, 124.9], "iao_charge": 1.77, "iao_charge_in_the_clean_stack": 1.78}, {"atom": "Al243", "bonds_angstrom": {"O260": 1.702, "O245": 1.726, "O227": 1.755, "O225": 1.898}, "bond_angles_degrees": [99.0, 100.5, 105.4, 109.8, 113.6, 128.8], "iao_charge_in_the_clean_stack": 1.41}, {"atom": "Al184", "bonds_angstrom": {"O191": 1.772, "O207": 1.792, "O188": 1.837, "N10": 1.842}, "bond_angles_degrees": [103.6, 106.6, 108.7, 109.0, 109.8, 118.7], "iao_charge": 1.26, "iao_charge_in_the_clean_stack": 1.26}, {"atom": "O251", "bonds_angstrom": {"Si169": 1.667, "Al230": 1.837, "Al174": 1.949}, "bond_angles_degrees": [96.7, 121.3, 125.5], "iao_charge": -0.89, "iao_charge_in_the_clean_stack": -0.9}, {"atom": "O239", "bonds_angstrom": {"Si262": 1.589, "Al231": 1.76}, "bond_angles_degrees": [153.8], "iao_charge": -0.91, "iao_charge_in_the_clean_stack": -0.89}, {"atom": "Si269", "bonds_angstrom": {"O180": 1.593, "O210": 1.638, "O273": 1.64, "N4": 1.831}, "bond_angles_degrees": [96.5, 99.7, 101.9, 103.2, 110.6, 142.9], "iao_charge": 1.71, "iao_charge_in_the_clean_stack": 1.7}, {"atom": "Al246", "bonds_angstrom": {"O226": 1.715, "O218": 1.738, "O203": 1.787, "O193": 1.804}, "bond_angles_degrees": [100.0, 100.3, 105.5, 107.8, 107.9, 133.6], "iao_charge": 1.39, "iao_charge_in_the_clean_stack": 1.35}, {"atom": "O260", "bonds_angstrom": {"Si215": 1.56, "Al243": 1.702}, "bond_angles_degrees": [130.1], "iao_charge": -0.9, "iao_charge_in_the_clean_stack": -0.86}], "distances_across_the_defect_angstrom": {"Si179–Al243": 5.23}, "new_bonds_angstrom": {"Al174–O251": 1.95, "Si179–O270": 1.74, "Al206–O249": 2.0, "O213–Al253": 1.96, "O225–Al243": 1.9}, "broken_bonds_angstrom": {"Al184–O251": 2.51, "O239–Si269": 2.51, "Al246–O260": 3.02, "O250–Al253": 3.39}, "largest_move_of_a_host_atom_angstrom": {"within 5 Å": 1.45, "beyond": 0.68}, "included_correction_for_periodic_images_eV": 0.43, "near_atoms_angstrom": {"O196": [0.19, 0.73, -2.15], "O245": [-1.73, -1.66, -1.09], "O213": [-0.22, 1.5, 2.22], "O224": [1.0, -0.99, 2.36], "O252": [2.4, 1.32, 0.46], "Al253": [1.16, 2.3, 1.09], "Si179": [-0.3, 2.18, -1.77], "Al181": [-0.46, -0.3, 2.88], "O171": [0.43, 2.87, -0.44], "O226": [2.7, -0.46, -1.5], "O254": [-1.91, 2.1, -1.34], "Al243": [-0.63, -2.98, -0.94], "O242": [-2.02, -0.92, 2.49], "Si173": [3.27, 0.83, -0.78], "Si209": [-3.11, -1.51, -0.3], "O260": [0.67, -2.76, -2.02], "O227": [0.23, -3.55, 0.48], "Si262": [2.45, -1.19, 2.98], "O270": [0.39, 3.36, -2.84], "Al246": [3.44, -1.64, -2.5], "O188": [1.65, 3.65, 2.25], "O239": [3.12, -2.57, 2.56], "Si169": [1.42, -4.56, 0.75], "Al174": [0.76, 4.6, -1.38], "O225": [-1.79, -4.4, -1.44], "Si215": [-3.78, -2.94], "Al230": [-1.3, 4.79, 0.55], "O218": [4.6, -2.31, -1.38], "O273": [-4.3, -1.74, 2.65], "O193": [2.82, -3.05, -3.44], "O251": [0.43, 5.39, 0.37], "O180": [5.11, -1.53, 1.31], "O207": [1.79, -4.88, 2.35], "O191": [-1.12, 5.04, 2.44], "O203": [4.35, -0.78, -3.78], "Al184": [0.6, 5.04, 2.86], "Al231": [3.52, -4.27, 2.79], "Si269": [5.59, -2.13, 2.71], "N10": [0.61, 4.94, 4.7], "O210": [5.39, -3.75, 2.52], "N4": [5.39, -1.95, 4.52]}}, "change of HSE06's formation energy in a cell of twice the area, eV": -0.24, "higher_forms_without_the_electronic_search": {"r²SCAN": [{"eV_higher": 0.24, "net_spin_moment_mu_B": 0, "new_bonds_angstrom": {"Al174–O251": 1.99, "Si179–O270": 1.77, "Al206–O249": 2.01, "O225–Al243": 1.9}, "broken_bonds_angstrom": {"Al184–O251": 2.57, "Al246–O260": 3.03}}]}}, {"charge": "+1", "formation_energy_eV": {"HSE06": 2.25, "HISS": 2.04, "r²SCAN": 3.08}, "in_HSE06": {"net_spin_moment_mu_B": 1, "atoms": [{"atom": "Si179", "bonds_angstrom": {"O196": 1.567, "O254": 1.667, "O171": 1.701}, "bond_angles_degrees": [107.3, 112.7, 112.8], "iao_charge": 1.41, "iao_charge_in_the_clean_stack": 1.78}, {"atom": "Al243", "bonds_angstrom": {"O260": 1.701, "O245": 1.735, "O227": 1.75, "O225": 1.884}, "bond_angles_degrees": [100.1, 100.8, 104.4, 111.4, 112.8, 127.4], "iao_charge_in_the_clean_stack": 1.41}, {"atom": "Al246", "bonds_angstrom": {"O226": 1.731, "O218": 1.733, "O203": 1.797, "O193": 1.805}, "bond_angles_degrees": [99.5, 100.1, 104.7, 106.6, 109.8, 133.8], "iao_charge": 1.39, "iao_charge_in_the_clean_stack": 1.35}, {"atom": "O260", "bonds_angstrom": {"Si215": 1.56, "Al243": 1.701}, "bond_angles_degrees": [132.7], "iao_charge": -0.91, "iao_charge_in_the_clean_stack": -0.86}], "distances_across_the_defect_angstrom": {"Si179–Al243": 4.49}, "new_bonds_angstrom": {"Al206–O249": 1.98, "O225–Al243": 1.88}, "broken_bonds_angstrom": {"Al246–O260": 3.1}, "largest_move_of_a_host_atom_angstrom": {"within 5 Å": 1.49, "beyond": 0.71}, "hirshfeld_spins": {"Si179": 0.61}, "hyperfine_couplings_MHz": [{"atom": "Si179", "isotope": "Si-29", "isotropic": -1087.3, "principal_values": [-1199.9, -1031.3, -1030.8]}, {"atom": "O254", "isotope": "O-17", "isotropic": -79.2, "principal_values": [-100.7, -68.9, -68.0]}, {"atom": "O196", "isotope": "O-17", "isotropic": -69.9, "principal_values": [-91.9, -59.6, -58.2]}, {"atom": "O171", "isotope": "O-17", "isotropic": -72.2, "principal_values": [-89.6, -63.9, -63.2]}], "localised_orbitals": [{"eV": 1.08, "spin": "up", "filling": 1.0, "share_on_the_near_atoms": 0.92, "largest_shares": {"Si179": 0.56, "O196": 0.09}}, {"eV": 4.25, "spin": "down", "filling": 0.0, "share_on_the_near_atoms": 0.57, "largest_shares": {"Si179": 0.31, "O254": 0.05}}], "included_correction_for_periodic_images_eV": 0.12, "near_atoms_angstrom": {"Si179": [-0.42, 1.47, -0.96], "O196": [0.16, 0.67, -2.17], "O245": [-1.74, -1.65, -0.92], "O224": [0.93, -1.15, 2.43], "O213": [-0.43, 1.33, 2.49], "O254": [-2.03, 1.87, -1.15], "Al181": [-0.52, -0.37, 2.92], "O171": [0.42, 2.92, -0.66], "O226": [2.7, -0.42, -1.43], "O252": [2.62, 1.73, 0.3], "Al243": [-0.67, -3.01, -0.92], "O242": [-2.1, -0.98, 2.53], "O260": [0.61, -2.79, -2.02], "Si209": [-3.16, -1.56, -0.2], "Si173": [3.34, 0.91, -0.85], "O227": [0.22, -3.67, 0.44], "Al253": [1.83, 3.27, 0.4], "Al246": [3.43, -1.59, -2.48], "O225": [-1.84, -4.4, -1.43], "Si215": [1.41, -3.78, -2.92], "O218": [4.59, -2.26, -1.38], "O193": [2.81, -3.0, -3.41], "O203": [4.37, -0.75, -3.76]}}, "change of HSE06's formation energy in a cell of twice the area, eV": -0.12, "higher_forms_without_the_electronic_search": {"r²SCAN": [{"eV_higher": 0.34, "net_spin_moment_mu_B": 1, "new_bonds_angstrom": {"O171–Al230": 1.92, "Si179–O245": 1.81, "O191–Si205": 1.7, "Al206–O249": 1.97, "Al208–O257": 2.17, "O213–Al253": 1.93, "O225–Al243": 1.85}, "broken_bonds_angstrom": {"O171–Si179": 3.32, "Al174–O211": 2.62, "O191–Si275": 2.71, "O239–Si269": 2.6, "Al246–O260": 3.39, "O250–Al253": 3.41}}, {"eV_higher": 0.38, "net_spin_moment_mu_B": 1, "new_bonds_angstrom": {"O171–Al230": 1.94, "Si179–O245": 1.77, "O191–Si205": 1.69, "Al206–O249": 2.01, "Al208–O248": 2.11, "O213–Al253": 1.94, "O225–Al243": 1.79}, "broken_bonds_angstrom": {"O171–Si179": 3.35, "Al174–O211": 2.63, "O191–Si275": 2.69, "O239–Si269": 2.57, "Al246–O260": 3.16, "O248–Al271": 3.61, "O250–Al253": 3.41}}]}}, {"charge": "0", "formation_energy_eV": {"HSE06": 4.98, "HISS": 5.35, "r²SCAN": 5.34}, "in_HSE06": {"net_spin_moment_mu_B": 0, "atoms": [{"atom": "Si179", "bonds_angstrom": {"O196": 1.563, "O254": 1.666, "O245": 1.839, "Al253": 2.503}, "bond_angles_degrees": [93.5, 105.0, 107.4, 108.6, 109.1, 131.8], "iao_charge": 1.21, "iao_charge_in_the_clean_stack": 1.78}, {"atom": "Al243", "bonds_angstrom": {"O260": 1.705, "O227": 1.718, "O225": 1.806, "O245": 1.867}, "bond_angles_degrees": [103.5, 106.6, 107.6, 109.0, 111.2, 118.4], "iao_charge": 1.39, "iao_charge_in_the_clean_stack": 1.41}, {"atom": "O171", "bonds_angstrom": {"Al253": 1.742, "Al174": 1.783, "Al230": 1.937}, "bond_angles_degrees": [95.3, 123.3, 141.4], "iao_charge": -0.93, "iao_charge_in_the_clean_stack": -0.88}, {"atom": "Al174", "bonds_angstrom": {"O270": 1.708, "O171": 1.783, "O250": 1.828, "O266": 1.861}, "bond_angles_degrees": [82.4, 101.2, 103.8, 108.3, 127.7, 135.8], "iao_charge": 1.39, "iao_charge_in_the_clean_stack": 1.35}, {"atom": "O211", "bonds_angstrom": {"Si215": 1.582, "Al261": 1.751}, "bond_angles_degrees": [132.3], "iao_charge": -0.92, "iao_charge_in_the_clean_stack": -0.88}, {"atom": "O188", "bonds_angstrom": {"Al194": 1.717, "Al184": 1.717}, "bond_angles_degrees": [122.1], "iao_charge": -0.95, "iao_charge_in_the_clean_stack": -0.88}, {"atom": "Al253", "bonds_angstrom": {"O252": 1.738, "O171": 1.742, "O213": 1.909, "Si179": 2.503}, "bond_angles_degrees": [94.2, 102.8, 105.5, 109.2, 111.9, 128.0], "iao_charge": 1.1, "iao_charge_in_the_clean_stack": 1.38}, {"atom": "O239", "bonds_angstrom": {"Si262": 1.586, "Al231": 1.792}, "bond_angles_degrees": [156.1], "iao_charge": -0.92, "iao_charge_in_the_clean_stack": -0.89}], "distances_across_the_defect_angstrom": {"Si179–Al243": 3.2}, "new_bonds_angstrom": {"O171–Al230": 1.94, "Si179–O245": 1.84, "Si179–Al253": 2.5, "O191–Si205": 1.78, "Al206–O249": 1.98, "Al208–O248": 2.18, "O213–Al253": 1.91, "O225–Al243": 1.81}, "broken_bonds_angstrom": {"O171–Si179": 3.15, "Al174–O211": 2.64, "O188–Al253": 3.01, "O239–Si269": 2.56, "Al246–O260": 3.14, "O248–Al271": 3.49, "O250–Al253": 3.88}, "largest_move_of_a_host_atom_angstrom": {"within 5 Å": 1.99, "beyond": 0.8}, "localised_orbitals": [{"spin": "both", "filling": 1.0, "share_on_the_near_atoms": 0.89, "largest_shares": {"Si179": 0.35, "Al253": 0.15, "O196": 0.1, "O171": 0.07}}], "included_correction_for_periodic_images_eV": -0.01, "near_atoms_angstrom": {"Si179": [-0.84, 0.31, -0.92], "Al253": [0.55, 1.7, 0.63], "O245": [-1.62, -1.35, -0.71], "O196": [-0.05, 0.28, -2.26], "O252": [2.24, 1.37, 0.33], "O224": [0.97, -0.83, 2.38], "O254": [-2.3, 1.08, -1.16], "O213": [-0.39, 1.58, 2.28], "Al181": [-0.52, -0.19, 2.93], "Al243": [-0.56, -2.88, -0.81], "O226": [2.67, -0.3, -1.64], "O171": [0.22, 3.19, -0.21], "O260": [0.56, -2.51, -2.05], "O242": [-2.0, -0.98, 2.52], "O227": [0.34, -3.35, 0.57], "Si173": [3.21, 0.97, -0.84], "Si209": [-3.18, -1.51, -0.04], "Si262": [2.42, -1.12, 2.98], "Al174": [0.74, 4.15, -1.61], "Al230": [-1.15, 4.44, 0.37], "O239": [3.08, -2.51, 2.56], "O225": [-1.64, -4.21, -1.38], "Si215": [-3.55, -2.87], "O188": [1.74, 3.74, 2.49], "O270": [0.91, 3.63, -3.23], "O266": [-0.95, 4.91, -1.41], "O250": [2.45, 4.6, -1.12], "O211": [1.82, -4.78, -1.97], "Al184": [0.57, 4.97, 2.77], "Al194": [3.4, 3.95, 2.89], "Al231": [3.47, -4.25, 2.72], "Al261": [3.27, -5.14, -1.06]}}, "higher_forms_without_the_electronic_search": {"HSE06": [{"eV_higher": 0.15, "net_spin_moment_mu_B": 0, "new_bonds_angstrom": {"O171–Al230": 1.95, "O191–Si205": 1.83, "Al206–O249": 1.96, "O213–Al253": 1.93, "O225–Al243": 1.89}, "broken_bonds_angstrom": {"O171–Si179": 2.8, "Al174–O211": 2.46, "O191–Al230": 2.3, "O239–Si269": 2.58, "Al246–O260": 3.17, "O250–Al253": 3.42}}], "r²SCAN": [{"eV_higher": 0.04, "net_spin_moment_mu_B": 0, "new_bonds_angstrom": {"O171–Al230": 1.95, "O191–Si205": 1.83, "Al206–O249": 1.98, "O213–Al253": 1.92, "O225–Al243": 1.89}, "broken_bonds_angstrom": {"O171–Si179": 2.79, "Al174–O211": 2.43, "O191–Al230": 2.3, "O239–Si269": 2.6, "Al246–O260": 3.14, "O250–Al253": 3.41}}, {"eV_higher": 0.44, "net_spin_moment_mu_B": 0, "new_bonds_angstrom": {"Al206–O249": 1.99, "O225–Al243": 1.89}, "broken_bonds_angstrom": {"Al246–O260": 3.04}}, {"eV_higher": 0.85, "net_spin_moment_mu_B": 0}]}}], "charges_tried_and_not_held": {"r²SCAN": {"−1": "an electron lay in the stack's own empty states, wholly or in part"}}, "agreement_of_the_functionals": {"formation_energies_of_one_sign": "2 of 3"}, "run_times": ["r²SCAN relaxation in our DFT code, 21 runs (274 to 275 atoms): 110 to 738 s each on 16 vCPUs (AMD EPYC, Intel Xeon, Intel Xeon 6975P-C).", "search of the defect's forms with the learned potential PET-MAD, 2 runs (274 atoms): 188 to 488 s each on 16 vCPUs (Intel Xeon).", "r²SCAN single point with a search for lower states in our DFT code, 6 runs (274 to 275 atoms): 134 to 554 s each on 16 vCPUs (AMD EPYC, Intel Xeon).", "r²SCAN rough single points on the proposed forms in our DFT code, 5 runs (274 atoms): 52 to 265 s each on 16 vCPUs (AMD EPYC, AMD EPYC 9755).", "relaxations with a learned potential, and not DFT, 6 runs (274 atoms): 8 to 15 s each on one shared H100.", "HSE06 relaxation in our DFT code, 4 runs (274 to 275 atoms): 408 to 774 s each on 16 vCPUs (AMD EPYC, Intel Xeon 6975P-C).", "HSE06 single point with a search for lower states in our DFT code (275 atoms): 43 s on one H200.", "HSE06 relaxation in our DFT code (274 atoms): 787 s on 32 vCPUs (AMD EPYC 9755).", "HSE06 single point with a search for lower states in our DFT code, 5 runs (274 atoms): 666 to 1,416 s each on 32 vCPUs (AMD EPYC, Intel Xeon).", "HISS single point with a search for lower states in our DFT code, 3 runs (274 atoms): 642 to 832 s each on 32 vCPUs (AMD EPYC).", "HISS single point with a search for lower states in our DFT code (275 atoms): 75 s on one H100.", "TASK single point with a search for lower states in our DFT code, 4 runs (274 to 275 atoms): 131 to 501 s each on 16 vCPUs (AMD EPYC, Intel Xeon).", "HSE06 relaxation in our DFT code (550 atoms): 34 s on one H200.", "HSE06 relaxation in our DFT code, 3 runs (549 atoms): 45 to 90 s each on one H100."]}